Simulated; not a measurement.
{"formula": "SrIrTeO6", "space_group": "P-31c", "property": "altermagnetism and spin splitting", "method": {"name": "r²SCAN", "program": "dft", "known_error": "Its classing of a given order agreed with a second analysis for all 137 antiferromagnets in our tests, so it is as sure as the calculated order and structure."}, "notes": ["These values belong to the calculated collinear order, which may well not be the real one, and another order would have others.", "The values leave out spin–orbit coupling.", "The remaining notes are on the crystal's structure and ground state.", "The magnetic orders were compared without spin–orbit coupling, which is strong on Ir, and can change which is lowest.", "r²SCAN can choose the wrong magnetic order, or give one to a crystal that really has none."], "caution": "The crystal's structure or ground state is in some doubt; see the notes after the results.", "values": {"is_altermagnet": false, "largest_spin_moment_within_a_sphere_μB": 0.46}, "structure": {"cell": {"a": 5.256, "c": 10.735}, "sites": [["Sr", "2b", 0, 0, 0], ["Ir", "2c", "1/3", "2/3", 0.25], ["Te", "2d", "2/3", "1/3", 0.25], ["O", "12i", 0.007, 0.3754, 0.6496]], "relaxed_in": "r²SCAN", "starting_structure": "a calculated one from the Alexandria database"}, "ground_state": {"method": "r²SCAN", "program": "dft", "energy_above_hull_meV_per_atom": 28, "magnetic_order": "antiferromagnetic", "kind_of_order_is_decided_in_this_method": false}, "notes_on_the_results": {"notes": ["In the calculated order, spins are parallel out to 5.26 Å, and opposed in all of the Ir–Ir pairs at 6.17 Å and in all at 8.10 Å. The real crystal's pattern can be another.", "It isn't an altermagnet, since an inversion takes one spin's atoms to the other's, which makes the two spins' bands the same at every k-point. None of the orders that were searched is one.", "The remaining notes are on the crystal's structure and ground state.", "The magnetic order is undecided, since the lowest states are too close to rank with confidence.", "The gap depends on the order: in r²SCAN and on the same k-points, another state, with a net moment of 1.0 μB per formula unit, has a gap that is 0.10 eV narrower.", "A distortion to a lower symmetry strains the crystal by up to 1.5% and shifts atoms by up to 0.05 Å, which is averaged out in the structure that is given.", "Without a U, the gap in r²SCAN of a compound with moments on an open d shell can be several times too narrow."]}}